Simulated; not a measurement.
{"step": "SiClN(C(CH3)(NCH3))(CH3)* → SiN(C(CH3)(NCH3))(CH3)* + Cl*", "face": "NiSi₂(111)", "about": "Part of a network of reactions for the thermal atomic layer deposition of NiSi2 on itself. The slab was cut from the crystal at rev-vdW-DF2's lattice (a = 5.437 Å), and is 10.9 Å thick, with its lowest 50% of atoms held and Si outermost. In rev-vdW-DF2 it had the lowest surface energy of 18 endings of 9 low-index faces that aren't polar, each in its smallest cell, at chemical potentials midway between those of the film's equilibria with its two neighbouring solids. In rev-vdW-DF2's tests of this slab with Cl, CO and an adatom, a finer k-mesh than the energies' moved an energy of adsorption by up to 0.02 eV (2.5%), a wider cell (where the site was the same) by 0.009 eV (1.1%), and more held layers by 0.01 eV (1.2%), where the percentages are of those energies' mean size.", "method": "Plane-wave PAW DFT in our DFT code. rev-vdW-DF2 made the structures and vibrations, from starts that learned potentials proposed, and r²SCAN+rVV10, optB88-vdW and RPBE are single points on those structures. optB88-vdW is close kin to rev-vdW-DF2, so their agreement shows little, and RPBE has no dispersion, so it binds large fragments too weakly. A star marks what is adsorbed. Each fragment is alone in its cell on a clean face, where a film that grows is crowded and rough. Energies are electronic, with no zero-point energy unless they say so. The slab is Ni36Si72, with its lowest 54 atoms held, in a cell of 1.15 nm² by 30 Å, with a dipole correction. Its k-mesh is 2×2 shifted for structures and 3×3 shifted for energies, which are extrapolated from a Gaussian smearing of 0.2 eV. Each energy had a search for lower electronic states. rev-vdW-DF2's also tested for a magnet, and the other methods have spin only where it found one. Wavenumbers are with the slab held still, so by the reduced mass the stretch of a bond to one of its atoms is too low, by up to about half where that atom is much the lighter. Reactants and products are each at their lowest found, and apart, from runs that aren't among those timed here. Atoms count as bonded within 1.22 times the sum of their covalent radii plus 0.1 Å, and hollows of different stacking aren't told apart.", "search": "The learned potential PET-MAD began 18 scans and 40 guesses with the bonds half made, and refined the lowest, which it also tried at 24 other places. Another learned potential climbed from 32 copies of the lowest tops. DFT tried 3 of the lowest paths, and a lower one may exist. Moves between sites and conformers are taken to be faster than the step. One calculator jumped between all these structures, which is the likely cause of any warning on its trajectory's energy.", "known_errors": ["Against 15 barriers of small molecules on Ru, Rh, Ir and NiAl, derived from measurements (three are those of functionals that match molecular beams, one of them RPBE), the mean absolute error was 0.41 eV (46% of the mean size) in rev-vdW-DF2, 0.50 (55%) in r²SCAN+rVV10, 0.35 (39%) in optB88-vdW and 0.16 (18%) in RPBE. On average rev-vdW-DF2 put the 7 from the gas 0.56 eV (77%) too low, the 5 splittings on the surface 0.29 eV (31%) too low and the 3 recombinations 0.28 eV (22%) too high. In rev-vdW-DF2, 29 differences between them of over 0.2 eV (0.87 on average) were 58% off, and 86% had the right sign. So rev-vdW-DF2 missed our pass mark (0.2 eV and 25%, with differences under 50% off and 85% right in sign). RPBE met it. Trends between faces are barely tested. No measured case had a halogen, a precursor or a large ligand, or was on Mo or a silicide.", "A random 162 steps were searched again on PET-MAD alone, about three times as hard and from another seed. In rev-vdW-DF2 its top was over 0.1 eV lower (about 14% of a typical barrier) in 24, and that much higher in 11. Only 10 of the lower ones were converged saddles that lead to the products, and those were at most 0.5 eV lower.", "As a test of the program alone, VASP made r²SCAN+rVV10 single points on the same structures for 1099 steps of smaller fragments without spin. Its barriers differed from our DFT code's by a mean 0.004 eV (0.6% of their mean size), and by at most 0.03."], "outcome": "The top is a saddle that was converged on DFT's forces, with a negative curvature along its mode. DFT relaxations from its two sides gave the structures before and after it. Those could stop at 0.05 eV/Å, so either may be a shelf and no true minimum.", "top_above_the_reactants_eV": {"rev-vdW-DF2": 0.55, "r²SCAN+rVV10": 0.62, "optB88-vdW": 0.57, "RPBE": 0.43, "range": "0.19 eV, 35% of their mean size (0.07 eV without RPBE)"}, "reaction_energy_eV": {"rev-vdW-DF2": -0.07, "r²SCAN+rVV10": -0.11, "optB88-vdW": -0.06, "RPBE": -0.32, "range": "0.26 eV, 186% of their mean size (0.05 eV without RPBE)", "signs": "agree"}, "rates": {"about": "By transition-state theory, at kT/h over the highest in free energy of the top and the two sides, with no tunnelling, diffusion or count of equivalent paths. Where two fragments meet, a constant is per site, and is to be multiplied by both coverages. The adsorbate's atoms vibrate harmonically on a rigid slab, with imaginary modes and those under 50 cm⁻¹ raised to that, which understates the entropy of what is loosely bound.", "°C": [200, 300, 400], "forward": {"rev-vdW-DF2_zero_point_change_to_the_top_eV": 0.0, "rev-vdW-DF2_prefactor_over_the_top_at_300_°C_per_s": "1.1e+12", "log10_rate_constant_per_s": {"rev-vdW-DF2": [6.2, 7.2, 7.9], "r²SCAN+rVV10": [5.5, 6.6, 7.5], "optB88-vdW": [6.0, 7.1, 7.8], "RPBE": [7.5, 8.3, 8.8], "range": [2.0, 1.7, 1.3], "range_without_RPBE": [0.7, 0.6, 0.4]}}, "backward": {"rev-vdW-DF2_zero_point_change_to_the_top_eV": 0.0, "rev-vdW-DF2_prefactor_over_the_top_at_300_°C_per_s": "1.4e+12", "log10_rate_constant_per_s": {"rev-vdW-DF2": [5.5, 6.6, 7.5], "r²SCAN+rVV10": [4.4, 5.8, 6.7], "optB88-vdW": [5.5, 6.6, 7.5], "RPBE": [4.1, 5.5, 6.5], "range": [1.4, 1.1, 1.0], "range_without_RPBE": [1.1, 0.8, 0.8]}}}, "in_rev-vdW-DF2": {"apart": {"SiClN(C(CH3)(NCH3))(CH3)*": "N to 1 Si; Si to 1 Ni and 1 Si", "SiN(C(CH3)(NCH3))(CH3)*": "N to 1 Si; Si to 1 Ni and 2 Si", "Cl*": "Cl to 1 Si"}, "along_the_path": {"before": {"eV_against_the_top_on_the_structures_mesh": -0.58, "parting_Si16–Cl17_Å": 2.1, "bonded": "N to 1 Si; Si to 1 Ni and 1 Si"}, "top": {"eV_against_the_top_on_the_structures_mesh": 0.0, "parting_Si16–Cl17_Å": 2.57, "bonded": "N to 1 Si; Si to 1 Ni and 2 Si; Cl to 1 Si"}, "after": {"eV_against_the_top_on_the_structures_mesh": -0.72, "parting_Si16–Cl17_Å": 3.89, "bonded": "N to 1 Si; Si to 1 Ni and 2 Si; Cl to 1 Si"}}, "at_the_top": {"bonds_to_the_slab_Å": {"N5–Si(s)": [1.89], "Si16–Si(s)": [2.33, 2.37], "Si16–Ni(s)": [2.33], "Cl17–Si(s)": [2.63]}, "own_bonds_Å": {"C1–N5": 1.47, "N5–C6": 1.34, "C6–C7": 1.51, "C6–N11": 1.35, "N11–C12": 1.48, "N11–Si16": 1.8, "Si16–Cl17": 2.57}, "bader_charge_e": -0.54, "bader_charges_e": {"C1": 0.3, "N5": -1.36, "C6": 1.01, "C7": 0.02, "N11": -1.42, "C12": 0.31, "Si16": 0.93, "Cl17": -0.62}, "work_function_eV": {"clean": 4.74, "with_it": 3.37}, "d_band_centre_of_the_bonded_atoms_when_clean_eV": -2.67, "largest_move_of_a_slab_atom_Å": 0.13, "wavenumbers_cm-1": "152i 38 76 87 106 124 141 187 196 204 212 240 251 272 318 348 384 457 474 525 563 672 845 962 1003 1021 1078 1091 1102 1119 1151 1345 1358 1376 1410 1414 1428 1433 1446 1447 1467 1502 2935 2944 2954 3011 3020 3030 3034 3047 3074", "structure_Å": "C1 0.00 0.00 2.41; H2 -0.13 0.64 1.52; H3 -0.76 0.30 3.14; H4 1.01 0.19 2.81; N5 -0.17 -1.41 2.01; C6 -0.35 -2.29 3.00; C7 -0.27 -1.80 4.42; H8 -0.06 -2.63 5.11; H9 -1.21 -1.32 4.74; H10 0.53 -1.06 4.52; N11 -0.61 -3.60 2.80; C12 -1.28 -4.33 3.90; H13 -0.56 -4.74 4.62; H14 -1.99 -3.67 4.42; H15 -1.84 -5.16 3.47; Si16 -0.31 -4.61 1.33; Cl17 -0.19 -6.95 2.38; Si(s) -0.24 -1.60 0.13; Ni(s) -0.26 -3.69 -0.81; Si(s) -2.21 -4.96 0.04; Si(s) 1.69 -4.91 0.09; Si(s) -0.25 -8.15 0.04"}}, "run_times": ["a search for a fragment's poses with the learned potential PET-MAD (125 atoms): 1,266 s on 16 vCPUs (AMD EPYC).", "a search for a step's saddles with the learned potential PET-MAD (125 atoms): 1,759 s on 16 vCPUs (Intel Xeon).", "rev-vdW-DF2 search for a saddle and its ends in our DFT code, with the learned potential PET-MAD choosing the steps (125 atoms): 987 s on 16 vCPUs (AMD EPYC).", "rev-vdW-DF2 relaxation of a slab in our DFT code (108 atoms): 33 s on 16 vCPUs (AMD EPYC).", "rev-vdW-DF2 single point on a slab in our DFT code, with a search for lower electronic states, 3 runs (108 to 125 atoms): 26 to 555 s each on 16 vCPUs (AMD EPYC).", "r²SCAN+rVV10 single point on a slab in our DFT code, with a search for lower electronic states, 2 runs (108 to 125 atoms): 154 to 756 s each on 16 vCPUs (AMD EPYC, Intel Xeon).", "optB88-vdW single point on a slab in our DFT code, with a search for lower electronic states, 2 runs (108 to 125 atoms): 47 to 74 s each on 16 vCPUs (AMD EPYC).", "RPBE single point on a slab in our DFT code, with a search for lower electronic states, 2 runs (108 to 125 atoms): 34 to 149 s each on 16 vCPUs (AMD EPYC, Intel Xeon).", "searches for saddles and their ends with a learned potential, and not DFT (125 atoms): 9 s on one shared H100.", "rev-vdW-DF2 force constants of an adsorbate by finite differences in our DFT code, 3 runs (125 atoms): 696 to 1,208 s each on 16 vCPUs (AMD EPYC, Intel Xeon)."]}